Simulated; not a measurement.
{"formula": "ZnGeO3", "space_group": "C2/c", "property": "elastic stiffness", "method": {"name": "r²SCAN, from the stresses under strains of about 1% with the atoms relaxed, at 0 K", "program": "dft", "known_error": "In our tests of r²SCAN on semiconductors and insulators without moments, the bulk modulus was typically 6% from the measured one (167 crystals), and the shear modulus 4%, mostly too high (57)."}, "notes": ["The constants are the independent ones, in Voigt's notation, with x along a and y in the plane of a and b.", "The first three moduli are a polycrystal's, as Hill's means of Reuss's and Voigt's bounds, and they give the sound speeds and the Debye temperature. The hydrostatic bulk modulus is a single crystal's, in the limit of zero pressure. The minimum conductivity is Cahill's estimate of what vibrations alone would carry in the same solid fully disordered, at high temperature, and isn't the crystal's.", "An elastically stable crystal can still have unstable vibrations.", "The remaining notes are on the crystal's structure and ground state.", "The gap in r²SCAN is typically 20 to 30% too narrow, by our tests."], "caution": "Some of these results are doubtful; see the notes after them.", "values": {"bulk_modulus_GPa": 103, "shear_modulus_GPa": 49.0, "young_modulus_GPa": 127, "poisson_ratio": 0.3, "elastically_stable": true, "elastic_constants_GPa": {"C11": 195, "C12": 70.1, "C13": 73.0, "C22": 167, "C23": 105, "C33": 247, "C44": 73.3, "C55": 42.7, "C66": 42.0, "C15": 45.3, "C25": 37.7, "C35": 20.8, "C46": 23.3}, "density_g_per_cm3": 5.53, "hydrostatic_bulk_modulus_GPa": 83.8, "bulk_modulus_bounds_GPa": [83.8, 123], "shear_modulus_bounds_GPa": [42.2, 55.7], "universal_anisotropy_index": 2.1, "bulk_over_shear_modulus": 2.11, "young_moduli_along_x_y_z_GPa": [134, 102, 175], "linear_compressibilities_along_x_y_z_per_TPa": [5.3, 5.61, 1.04], "longitudinal_sound_speed_km_per_s": 5.52, "transverse_sound_speed_km_per_s": 2.98, "mean_sound_speed_km_per_s": 3.32, "debye_temperature_K": 442, "minimum_lattice_thermal_conductivity_W_per_m_K": 1.3}, "structure": {"cell": {"a": 9.75, "b": 9.071, "c": 5.186, "beta": 102.93}, "sites": [["Zn", "4e", 0, 0.0948, 0.25], ["Zn", "4e", 0, 0.7357, 0.25], ["Ge", "8f", 0.1997, 0.4074, 0.2804], ["O", "8f", 0.1165, 0.0895, 0.6337], ["O", "8f", 0.117, 0.2567, 0.1129], ["O", "8f", 0.1411, 0.4332, 0.5813]], "relaxed_in": "r²SCAN", "starting_structure": "a calculated one from the Alexandria database"}, "ground_state": {"method": "r²SCAN", "program": "dft", "energy_above_hull_meV_per_atom": 35, "magnetic_order": "none"}, "notes_on_the_results": {"notes": ["The crystal is so anisotropic that its polycrystal's bulk modulus, and what follows from that, is only a rough guide.", "The remaining notes are on the crystal's structure and ground state.", "The crystal's relaxation moved far from the starting structure.", "Another structure of this formula, one from the Materials Project in space group R-3, lies 19 meV per atom below the crystal."]}, "run_times": {"this_property": ["r²SCAN relaxation in a fixed cell for the elastic constants, 9 runs (20 atoms, 90 k-points): from 8 s (1 step) to 21 s (5 steps) on 16 vCPUs (AMD EPYC), summing to 2.4 min."]}}